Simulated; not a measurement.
{"formula": "C8H4CuN2O4", "space_group": "Pnma", "property": "lattice thermal conductivity", "of": {"temperature_K": 600}, "method": {"name": "the phonons' Boltzmann equation with three-phonon, four-phonon and isotope scattering but none by spins, and wave-like tunnelling between branches, on forces from r²SCAN+rVV10", "program": "The DFT code, phono3py 4.13 and FourPhonon 1.3, with our own scripts for the force constants", "known_error": "In our tests near 300 K, some in PBEsol, crystals that were too anharmonic for this method or had imaginary modes came out at 0.3 to 4 times the measured value."}, "notes": ["An element's sites are numbered in the order in which the structure lists them.", "Wavevectors q are in the reciprocal axes of the conventional cell.", "The remaining notes are on the crystal's structure and ground state.", "Without a U, the gap in r²SCAN+rVV10 of a compound with moments on an open d shell can be several times too narrow.", "r²SCAN+rVV10 can choose the wrong magnetic order, or give one to a crystal that really has none."], "caution": "Some of these results are doubtful; see the notes after them.", "values": {"conductivity_W_per_m_K": null}, "structure": {"cell": {"a": 7.318, "b": 6.687, "c": 15.242}, "sites": [["Cu", "4c", 0.081, 0.25, 0.1753], ["C", "4c", 0.0263, 0.25, 0.5007], ["C", "4c", 0.1485, 0.25, 0.4208], ["C", "4c", 0.3677, 0.25, 0.0598], ["C", "4c", 0.4851, 0.25, 0.1349], ["C", "8d", 0.0373, 0.6468, 0.1096], ["C", "8d", 0.1607, 0.6464, 0.2477], ["O", "4c", 0.049, 0.25, 0.5803], ["O", "4c", 0.1961, 0.25, 0.0543], ["O", "4c", 0.3162, 0.25, 0.4098], ["O", "4c", 0.4387, 0.25, 0.2151], ["N", "8d", 0.0987, 0.5441, 0.1786], ["H", "8d", -0.0178, 0.564, 0.0551], ["H", "8d", 0.2071, 0.5622, 0.3041]], "relaxed_in": "r²SCAN+rVV10", "starting_structure": "a measured one from the Crystallography Open Database"}, "ground_state": {"method": "r²SCAN+rVV10", "program": "dft", "energy_above_hull_meV_per_atom": 333, "magnetic_order": "antiferromagnetic"}, "notes_on_the_results": {"notes": ["The conductivity isn't settled, since the calculation gives its phonons a mean width of 15.8% of their frequencies, counting none as over 100%, which is too wide for the method, whose limit is 8%. That width may be the method's error, since the crystal has stiff bonds, with phonons up to 3273 cm⁻¹, and where such bonds swing, as in a molecular ion, this method can overstate four-phonon scattering. Without four-phonon scattering, whose calculated rates are unsure once they are so high, the mean width would be 2.9%. The fitted force constants give no imaginary phonon.", "Much of the heat would pass by tunnelling between modes, which this method overestimates in a crystal of weakly bound layers, chains or molecules. The solution itself came to 1.21 W/(m K), as a mean over directions. That and the figures below may be far off, and count as no values. In our tests, crystals that were too anharmonic mostly came out at 0.4 to 0.9 times their measured conductivities, but CuI at 4 times. The force constants were fitted to the forces in 18 randomly displaced supercells, with Born charges found by perturbation theory with PBEsol+U, on the crystal as relaxed in that, with a U of 7 eV on Cu.", "By direction, the solution came to 0.77 W/(m K) along a, 1.46 along b and 1.40 along c. The lowest isn't settled, since much of it is tunnelling between modes, which this method overestimates across weakly bound layers or chains.", "The forces are those of the antiferromagnetic state that was calculated, at 0 K. Its spins then have less symmetry than the crystal, so the fit averages the force constants over their domains, and misses the harmonic forces by 0.4%. Heat that the spins carry is left out, and so is their scattering of phonons. That scattering would lower the lattice's part, above all where the spins are disordered. In our test at 300 K, MnF₂, MnO and MnTe, and NiO and Fe₂O₃ with a U, came out at 0.7 to 1.4 times their measured conductivities, but Cr₂O₃ at 3.4 times.", "The heat capacity is 2.93 MJ/(m³ K). In displacements as large as classical thermal motion's, the cubic forces are 18% of the harmonic ones. The strongest bonds set that figure, which says little of a loosely held atom. Over all the modes, most of which carry little heat, the phonons' widths are on average 15.8% of their frequencies, and would be 2.9% without four-phonon scattering. Four-phonon collisions make 47% of the scattering of those that carry the heat.", "Half of the heat is carried by phonons below 83 cm⁻¹, and nine tenths below 319, in a spectrum that reaches 3273 and whose widest gap runs from 1809 to 3201. Half is carried by free paths of over 1.2 nm, in modes that hold 2.0% of the heat capacity. Half is carried by phonons that are faster than 2.2 km/s, and half by those that live longer than 0.49 ps. These medians follow whichever modes still carry the heat, so more scattering can raise them.", "By frequency, in steps of 50 cm⁻¹ from zero, the shares of the heat are 32, 23, 6, 8, 7, 5, 14 and 1%, with 4% above 400. By branch, counted from the lowest at each wavevector, the first 6 carry 16, 10, 5, 4, 5 and 3%, and the other 222 together 57%.", "These are the 8 modes with the largest shares of the heat on this mesh of 45 wavevectors, each with its number of equivalent wavevectors, its frequency, speed and lifetime, and their joint share: branch 1 at q = (0, 1/5, 0), ×2, 10 cm⁻¹, 1.4 km/s, 11 ps, 3.4%; branch 1 at q = (0, 1/5, 1/3), ×4, 21 cm⁻¹, 2.2 km/s, 2.4 ps, 3.2%; branch 2 at q = (0, 1/5, 1/3), ×4, 32 cm⁻¹, 2.2 km/s, 2.3 ps, 3.0%; branch 4 at q = (0, 0, 1/3), ×2, 29 cm⁻¹, 2.7 km/s, 3.8 ps, 2.9%; branch 3 at q = (1/3, 0, 1/3), ×4, 42 cm⁻¹, 2.6 km/s, 0.98 ps, 2.7%; branch 5 at q = (0, 1/5, 0), ×2, 64 cm⁻¹, 3.7 km/s, 1.1 ps, 2.4%; branch 2 at q = (0, 0, 1/3), ×2, 19 cm⁻¹, 2.6 km/s, 3.1 ps, 2.1%; branch 1 at q = (1/3, 1/5, 0), ×4, 40 cm⁻¹, 2.4 km/s, 1.0 ps, 2.1%. The modes nearest Γ also stand for the longer waves that the mesh misses, so their shares, and those of the lowest frequencies, depend on the mesh. The four-phonon rates are sampled at random, so the lifetime and share of a mode that is scattered mostly that way can be far off.", "It would be 38% higher without four-phonon scattering, 1% higher with one isotope of each element, and the same by relaxation times, which treat every collision as resisting the flow. Tunnelling between modes gives 78% of it, or 0.95 W/(m K), which is left out of the shares of the heat above. Our own correction for the longest sound waves, which phono3py's mesh samples poorly, gives 2% of the conductivity. In grains of 100 nm, whose walls scatter every phonon, it is 1.20 W/(m K), or 99% as much. That includes 0.95 W/(m K) of tunnelling, which was calculated again with the walls' scattering added to the modes' widths. Of the heat in those grains, tunnelling aside, half is carried below 85 cm⁻¹ and nine tenths below 319, and the lowest three branches carry 30%. Tunnelling isn't calculated again for the mean values without four-phonon scattering and with one isotope of each element, but is held at 0.95 W/(m K).", "By the fitted force constants, the lowest optical mode at Γ is 32 cm⁻¹, moving the atoms mostly along b, with 31% of its kinetic energy on C (11% on C5 and 11% on C6), 30% on Cu, 24% on O (12% on O4) and 13% on N; and the lowest mode of the waves that double the cell, at q = (0, 0, 1/2), is 18 cm⁻¹, moving the atoms mostly along b, with 36% of its kinetic energy on C, 26% on O, 26% on Cu and 11% on N. Under 40 cm⁻¹ the fit can be off by tens of cm⁻¹, and can hide a weak instability. A mode can be low because its atoms are heavy, so these shares needn't show which atom is held most loosely.", "At 600 K its phonons are strongly damped. Heat then also shifts their frequencies, which is left out, and can change the value by a third or more. The widths and the four-phonon share may be too high, and the conductivity too low, since the crystal has stiff bonds, with phonons up to 3273 cm⁻¹, and where such bonds swing, as in a molecular ion, this method can overstate four-phonon scattering. Hydrogen's zero-point motion is large, and its effect on the force constants is left out. In our test, r²SCAN gave LiH 1.5 times its measured conductivity, and NaH 3 times a pressed pellet's.", "In its harmonic spectrum, by frozen waves, a mode at Γ or on the zone's boundary is too soft, beside the calculation's noise, to be sure of its frequency or that it's real."]}, "run_times": {"this_property": ["Drawing of randomly displaced supercells: 50 s on 4 vCPUs (AMD EPYC).", "r²SCAN+rVV10 single point, 20 runs (spin-polarised): from 66 s (456 atoms, 2 k-points) to 7.2 min (760 atoms, 1 k-point) on 16 vCPUs, summing to 61 min.", "r²SCAN+rVV10 single point, out of memory, 2 runs (760 atoms, 2×2×2 k-mesh, spin-polarised): 12 to 16 s each on 16 vCPUs.", "PBEsol+U single point, 3 runs (152 atoms, spin-polarised): from 17 s (8 k-points) to 52 s (32 k-points) on 16 vCPUs (AMD EPYC), summing to 88 s.", "PBEsol+U search for the lowest filling of the orbitals (152 atoms, 2 k-points, spin-polarised, light settings): 46 s on 16 vCPUs (AMD EPYC).", "PBEsol+U relaxation, 3 runs (152 atoms, spin-polarised): from 96 s (16 k-points, 2 steps) to 5.5 min (16 k-points, 18 steps) on 16 vCPUs, summing to 9.3 min.", "PBEsol+U single point with band energies, 2 runs (152 atoms, 45 k-points, spin-polarised): 89 s (bands at 21 k-points) and 1.9 min (bands at 46 k-points) on 16 vCPUs (AMD EPYC).", "PBEsol+U DFPT permittivity and Born charges with their ground state (152 atoms, 45 k-points, further k-points of its own for the field's response, spin-polarised): 16 min on 16 vCPUs (AMD EPYC).", "phono3py and FourPhonon, phonon Boltzmann transport with three-phonon scattering and randomly sampled four-phonon processes, after a fit of force constants to given forces (76 atoms, 45 three-phonon q-points): 24 min on 16 vCPUs (AMD EPYC).", "Together these used 31 vCPU-hours."]}}